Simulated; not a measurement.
{"material": "amorphous SiO₂/largely crystalline HfO₂ with an oxide layer of 75% Ta and 25% Gd", "family": "dipole layers between amorphous silica and largely crystalline hafnia", "design": {"dopant": "Gd", "codopant": "Ta", "share": 75}, "added_cations_1e14_per_cm2": {"Gd": 1.81, "Ta": 5.44}, "method": "Learned potentials made this structure. NEP89 quenched the two films, and PET-MAD relaxed them, and then, with every mass set to 25 u, melted the middle of the stack at 5000 K, held it at 3200 K for 4.5 ps, cooled it to 1400 K in 9 ps and then to 100 K, and relaxed it. r²SCAN in VASP at 420 eV (PAW, Γ point, dipole correction) then relaxed it for up to 12 steps, towards 0.12 eV/Å. Atoms tagged 0 stayed where the potentials put them, and those tagged 2 moved as one body. A threshold shift is the vacuum step of a blank, which is the same stack with a layer of HfO₂, less this stack's. The learned potential is poor for open 4f shells, so it melted Y in place of Gd, and only the DFT relaxation tells the two apart. There Gd is trivalent, with its 4f electrons held in the core, so their levels are left out of the gap. Our DFT code has no PAW file of Eu, Gd or Yb with 4f in the core, so VASP calculated these cells. The undoped ones are our DFT code's.", "check_against_measurements": "This method missed its check: for six elements, differences between mean shifts were 0.32 V off, where 0.25 was allowed and predicting no change gives 0.44. That supports a large change's direction, and not its size. The other quantities are unchecked. Measured with Gd alone, in other stacks: about −0.35 V from a cap of unknown dose, though +0.11 V without the gate's silicon overlayer (Caraveo-Frescas et al., Applied Physics Letters, 2012).", "limits": "There is no silicon channel, gate metal or fixed charge, and the layer was put at the interface by hand. The potentials have no explicit long-range electrostatics. PET-MAD's energies favour large dipoles more than r²SCAN's do, so it probably exaggerates differences between layers. The slab's free faces can set its gap. The melt's height is fixed by an assumed volume for each oxide, which the added thickness mostly repeats.", "note": "This is one small glass. Its step scatters from glass to glass by 0.6 to 1.2 V, depending on the layer, so only the mean of many is a prediction. A state's shares are of its weight inside VASP's PAW spheres, and another division would give other shares.", "zero_of_the_shifts": "The blank only adds HfO₂ to HfO₂, which should shift nothing, yet its vacuum step lies 0.26 ± 0.05 V from that of the stack with no layer, for an unknown cause. So the zero of these shifts is unsure by about that much, and those from the blank were mostly more negative than the measured ones. This layer's mean shift is negative from the blank and positive from the stack with no layer, so the calculation doesn't show which way it moves a threshold.", "threshold_shift_of_all_cells_V": {"mean": -0.2, "standard_error": 0.069, "cells": 125, "mean_from_the_stack_with_no_layer": 0.067}, "r2SCAN": {"vacuum_step_hafnia_less_silica_eV": -2.097, "slab_gap_eV": 3.543, "highest_filled_state_shares": {"Si": 0.01, "O": 0.96, "Hf": 0.01, "Gd": 0.01, "Ta": 0.0}, "lowest_empty_state_shares": {"Si": 0.0, "O": 0.12, "Hf": 0.24, "Gd": 0.0, "Ta": 0.64}, "threshold_shift_V": 0.678, "largest_force_left_eV_per_angstrom": 0.267, "dopants": {"Gd": {"effective_coordination_number": 4.36, "oxygen_bond_angstrom": 2.218, "share_of_its_oxygens_on_Si": 0.5, "share_of_its_oxygens_on_Hf": 0.3}, "Ta": {"effective_coordination_number": 5.11, "oxygen_bond_angstrom": 1.949, "share_of_its_oxygens_on_Si": 0.19, "share_of_its_oxygens_on_Hf": 0.58}}, "Si_O_Si_bridges": 43, "oxygens_on_one_Si": 10, "O_O_bonds": 0}, "structure_from_the_learned_potentials": {"cell_angstrom": [10.5, 10.5, 30.0], "elements": "Si O O Si Si Si Si O O Si Si O Si O O O O O O Si O O Si O O O O Si O Si O Si O O O O O O Si O O O Si O Si O Si Si O Si O Si Si O O Si O O O O O O O Si O Si O O O O O O O O O Hf Hf Hf O O O Hf O Hf O Hf O Hf Hf Hf O O O Hf O O Hf Hf O O Hf Hf O O O Hf O O Hf O O Hf O O O O O Hf Hf O O Hf O O Hf O O Hf Hf O O O O O O O O O O O Hf O O O O Gd O O O O O O Ta O O O O O O Ta O Ta O Gd Ta O Ta O O Ta", "tags": "00011000001101010111011001100101111101110100111110001101111001001010101012121222221222212211211211212121112211121121212211221222211121121121112211111111111111111111111111", "positions_angstrom": [[0.76, 0.581, 6.05], [4.452, 4.374, 8.216], [8.65, 3.185, 6.939], [3.795, 4.08, 14.306], [9.24, 4.772, 10.663], [4.683, 7.5, 6.749], [5.706, 1.906, 6.142], [0.191, 9.733, 6.756], [2.17, 0.05, 5.397], [8.631, 1.666, 6.35], [6.576, 6.362, 10.696], [4.944, 6.366, 10.267], [9.533, 9.768, 7.899], [2.452, 4.908, 14.018], [4.379, 6.017, 6.136], [7.211, 7.081, 9.414], [1.183, 1.844, 6.975], [1.562, 2.38, 11.862], [7.769, 5.235, 14.355], [10.479, 2.223, 12.219], [5.341, 3.475, 5.878], [5.481, 10.389, 9.846], [6.683, 4.047, 14.001], [3.704, 10.429, 7.652], [3.813, 7.754, 8.105], [3.678, 0.785, 11.69], [10.166, 6.12, 10.92], [9.352, 4.511, 7.543], [2.787, 3.875, 6.239], [1.336, 6.062, 14.187], [4.206, 8.718, 5.759], [8.953, 5.535, 15.446], [10.1, 9.96, 9.37], [7.24, 2.892, 13.071], [4.93, 8.475, 17.332], [3.667, 2.649, 13.408], [7.197, 1.58, 5.6], [5.648, 9.81, 12.411], [3.572, 3.394, 9.28], [7.612, 5.068, 10.853], [8.646, 0.603, 7.592], [3.672, 3.586, 10.912], [1.56, 3.396, 7.186], [2.054, 3.38, 8.732], [3.727, 7.384, 9.778], [4.562, 7.021, 15.427], [0.951, 7.083, 11.237], [3.15, 2.332, 11.872], [3.805, 8.738, 10.712], [7.62, 7.162, 7.898], [9.89, 1.242, 5.357], [4.726, 0.668, 8.682], [4.61, 10.047, 11.205], [5.204, 4.709, 13.763], [8.622, 8.436, 7.895], [9.927, 9.781, 10.967], [6.72, 7.22, 12.024], [3.817, 1.8, 9.346], [3.821, 3.484, 15.784], [9.582, 4.357, 9.139], [0.354, 4.46, 6.907], [0.567, 8.659, 11.28], [4.675, 0.869, 5.422], [4.265, 4.461, 6.591], [10.087, 0.761, 11.585], [3.661, 10.243, 6.027], [2.226, 6.824, 10.193], [8.454, 5.859, 7.314], [1.359, 6.798, 12.774], [5.608, 1.663, 7.759], [9.732, 3.515, 11.541], [6.298, 7.531, 7.011], [0.287, 5.054, 20.999], [6.688, 1.53, 24.641], [5.855, 8.561, 21.057], [5.25, 1.529, 23.115], [4.334, 1.644, 19.452], [0.005, 5.024, 23.111], [6.362, 10.278, 22.828], [9.133, 5.023, 24.579], [3.836, 6.784, 22.636], [10.5, 1.528, 23.112], [5.569, 1.722, 21.02], [5.248, 8.53, 23.121], [3.834, 10.282, 22.633], [7.835, 10.277, 24.213], [9.094, 3.269, 22.628], [9.558, 4.914, 19.334], [7.838, 6.777, 24.214], [7.839, 3.274, 24.211], [2.89, 8.179, 20.303], [7.314, 8.817, 17.225], [3.877, 8.534, 24.593], [7.111, 3.701, 17.228], [5.564, 4.91, 20.998], [9.088, 6.779, 22.629], [1.904, 10.227, 20.706], [4.658, 8.66, 19.396], [1.436, 8.529, 24.64], [8.133, 4.913, 20.84], [2.585, 6.779, 24.218], [7.024, 3.204, 20.645], [6.371, 3.277, 22.82], [2.731, 1.621, 20.889], [6.587, 3.15, 15.413], [1.782, 3.368, 20.588], [1.122, 3.276, 22.82], [6.694, 5.025, 24.641], [7.505, 10.04, 20.657], [8.233, 8.211, 20.21], [5.477, 6.754, 19.291], [2.587, 3.276, 24.214], [5.822, 3.425, 18.919], [8.078, 6.223, 18.766], [1.114, 6.778, 22.827], [0.495, 8.636, 21.055], [1.112, 10.28, 22.827], [7.018, 6.623, 20.577], [2.583, 10.28, 24.217], [9.129, 8.529, 24.584], [4.688, 1.158, 17.477], [1.383, 6.883, 20.535], [3.878, 1.529, 24.589], [3.843, 3.275, 22.632], [4.322, 5.024, 19.273], [6.363, 6.78, 22.83], [1.442, 5.026, 24.64], [10.499, 8.529, 23.113], [5.254, 5.026, 23.116], [2.748, 5.253, 20.525], [3.227, 3.282, 19.072], [0.137, 6.719, 18.926], [9.085, 10.279, 22.626], [3.543, 10.33, 19.484], [5.655, 0.057, 15.369], [6.689, 8.528, 24.643], [8.132, 1.477, 20.59], [7.467, 1.459, 17.025], [1.436, 1.532, 24.642], [6.104, 10.276, 19.176], [9.008, 8.035, 18.157], [8.408, 3.189, 18.918], [3.882, 5.028, 24.585], [9.128, 1.524, 24.586], [10.126, 1.316, 17.31], [3.85, 1.378, 15.398], [0.395, 3.269, 19.143], [2.364, 8.995, 17.365], [8.532, 6.889, 16.268], [8.933, 4.362, 16.603], [8.142, 10.148, 13.938], [6.827, 7.917, 14.529], [9.734, 1.476, 19.217], [10.358, 5.575, 14.644], [3.222, 6.191, 17.961], [6.247, 5.505, 16.876], [10.213, 8.979, 16.836], [1.02, 0.251, 18.978], [1.896, 0.537, 15.64], [6.274, 0.062, 17.09], [1.802, 7.05, 15.394], [0.918, 10.36, 17.046], [10.149, 2.196, 13.776], [8.278, 1.658, 14.566], [3.165, 7.458, 16.621], [8.937, 10.191, 19.093], [7.232, 8.914, 12.896], [8.509, 9.155, 11.47], [0.221, 1.428, 20.967], [6.35, 7.303, 16.198]]}, "structure_after_r2SCAN": {"cell_angstrom": [10.5, 10.5, 30.0], "elements": "Si O O Si Si Si Si O O Si Si O Si O O O O O O Si O O Si O O O O Si O Si O Si O O O O O O Si O O O Si O Si O Si Si O Si O Si Si O O Si O O O O O O O Si O Si O O O O O O O O O Hf Hf Hf O O O Hf O Hf O Hf O Hf Hf Hf O O O Hf O O Hf Hf O O Hf Hf O O O Hf O O Hf O O Hf O O O O O Hf Hf O O Hf O O Hf O O Hf Hf O O O O O O O O O O O Hf O O O O Gd O O O O O O Ta O O O O O O Ta O Ta O Gd Ta O Ta O O Ta", "tags": "00011000001101010111011001100101111101110100111110001101111001001010101012121222221222212211211211212121112211121121212211221222211121121121112211111111111111111111111111", "positions_angstrom": [[0.76, 0.581, 6.05], [4.452, 4.374, 8.216], [8.65, 3.185, 6.939], [4.148, 4.086, 14.261], [9.32, 4.727, 10.684], [4.683, 7.5, 6.749], [5.706, 1.906, 6.142], [0.191, 9.733, 6.756], [2.17, 0.05, 5.397], [8.631, 1.666, 6.35], [6.628, 6.293, 10.698], [4.999, 6.33, 10.262], [9.533, 9.768, 7.899], [2.88, 5.021, 13.987], [4.379, 6.017, 6.136], [7.26, 7.017, 9.422], [1.183, 1.844, 6.975], [1.72, 2.321, 11.834], [8.206, 5.074, 14.37], [10.64, 2.183, 12.199], [5.341, 3.475, 5.878], [5.529, 10.382, 9.815], [7.06, 3.938, 14.009], [3.704, 10.429, 7.652], [3.813, 7.754, 8.105], [3.844, 0.764, 11.738], [10.252, 6.065, 10.974], [9.352, 4.511, 7.543], [2.787, 3.875, 6.239], [1.688, 6.087, 14.186], [4.206, 8.718, 5.759], [9.353, 5.447, 15.481], [10.168, 9.961, 9.345], [7.543, 2.746, 13.082], [5.296, 8.436, 17.298], [3.903, 2.697, 13.34], [7.197, 1.58, 5.6], [5.81, 9.773, 12.395], [3.58, 3.392, 9.271], [7.69, 5.022, 10.907], [8.646, 0.603, 7.592], [3.765, 3.609, 10.889], [1.56, 3.396, 7.186], [2.054, 3.38, 8.732], [3.788, 7.366, 9.776], [4.932, 6.872, 15.485], [1.035, 7.042, 11.243], [3.308, 2.322, 11.844], [3.914, 8.699, 10.746], [7.62, 7.162, 7.898], [9.89, 1.242, 5.357], [4.726, 0.668, 8.682], [4.737, 10.014, 11.206], [5.604, 4.638, 13.761], [8.622, 8.436, 7.895], [10.016, 9.756, 10.933], [6.779, 7.159, 12.03], [3.813, 1.787, 9.374], [4.149, 3.438, 15.722], [9.582, 4.357, 9.139], [0.354, 4.46, 6.907], [0.621, 8.61, 11.27], [4.675, 0.869, 5.422], [4.265, 4.461, 6.591], [10.196, 0.714, 11.601], [3.661, 10.243, 6.027], [2.29, 6.805, 10.184], [8.454, 5.859, 7.314], [1.527, 6.777, 12.763], [5.608, 1.663, 7.759], [9.871, 3.461, 11.523], [6.298, 7.531, 7.011], [0.704, 4.987, 20.94], [7.154, 1.459, 24.578], [6.257, 8.482, 21.013], [5.716, 1.458, 23.052], [4.731, 1.574, 19.43], [0.471, 4.953, 23.048], [6.828, 10.207, 22.765], [9.598, 4.952, 24.516], [4.302, 6.713, 22.572], [10.966, 1.457, 23.049], [5.995, 1.652, 20.974], [5.713, 8.459, 23.058], [4.3, 10.211, 22.569], [8.301, 10.206, 24.15], [9.56, 3.198, 22.564], [9.954, 4.851, 19.278], [8.304, 6.705, 24.15], [8.304, 3.202, 24.148], [3.298, 8.099, 20.272], [7.688, 8.729, 17.244], [4.342, 8.463, 24.53], [7.507, 3.61, 17.233], [5.985, 4.838, 20.944], [9.554, 6.708, 22.565], [2.322, 10.157, 20.654], [5.049, 8.59, 19.374], [1.902, 8.458, 24.577], [8.541, 4.842, 20.793], [3.051, 6.708, 24.154], [7.436, 3.134, 20.598], [6.837, 3.206, 22.756], [3.148, 1.554, 20.847], [6.955, 3.069, 15.438], [2.181, 3.291, 20.532], [1.587, 3.205, 22.757], [7.159, 4.954, 24.578], [7.899, 9.972, 20.619], [8.622, 8.141, 20.204], [5.848, 6.685, 19.252], [3.053, 3.205, 24.151], [6.213, 3.346, 18.889], [8.464, 6.171, 18.754], [1.58, 6.707, 22.764], [0.925, 8.562, 21.005], [1.578, 10.208, 22.763], [7.412, 6.543, 20.517], [3.049, 10.209, 24.154], [9.594, 8.457, 24.52], [5.03, 1.073, 17.446], [1.796, 6.806, 20.48], [4.344, 1.458, 24.526], [4.309, 3.204, 22.568], [4.709, 4.959, 19.235], [6.829, 6.708, 22.766], [1.907, 4.955, 24.577], [10.965, 8.458, 23.05], [5.72, 4.955, 23.053], [3.158, 5.179, 20.5], [3.628, 3.216, 19.056], [0.515, 6.652, 18.897], [9.55, 10.208, 22.563], [3.964, 10.258, 19.489], [6.096, 0.027, 15.323], [7.154, 8.457, 24.58], [8.544, 1.399, 20.564], [7.837, 1.371, 17.083], [1.901, 1.461, 24.578], [6.49, 10.205, 19.164], [9.398, 7.986, 18.162], [8.804, 3.112, 18.912], [4.348, 4.956, 24.522], [9.594, 1.452, 24.523], [10.507, 1.227, 17.281], [4.241, 1.327, 15.278], [0.788, 3.207, 19.106], [2.75, 8.95, 17.423], [8.894, 6.819, 16.249], [9.33, 4.327, 16.694], [8.433, 9.989, 13.843], [7.147, 7.808, 14.522], [10.135, 1.408, 19.19], [10.794, 5.498, 14.759], [3.555, 6.107, 17.953], [6.646, 5.398, 16.892], [10.584, 8.896, 16.835], [1.433, 0.224, 18.952], [2.291, 0.442, 15.61], [6.623, -0.015, 17.089], [2.173, 7.133, 15.339], [1.316, 10.268, 17.024], [10.395, 2.167, 13.775], [8.573, 1.471, 14.584], [3.527, 7.402, 16.626], [9.345, 10.099, 19.09], [7.395, 8.831, 12.837], [8.57, 9.113, 11.347], [0.655, 1.386, 20.932], [6.74, 7.209, 16.208]]}, "run_times": ["melt and quench of 2 cells with the learned potential PET-MAD, 64 runs (170 atoms): 2,797 to 6,468 s each on 4 vCPUs (AMD EPYC, Intel Xeon).", "r²SCAN relaxation in VASP, 127 runs (170 atoms): 1,144 to 11,300 s each on 16 vCPUs (AMD EPYC, Intel Xeon).", "HSE06 single point in VASP, 4 runs (170 atoms): 1,618 to 2,633 s each on 16 vCPUs (AMD EPYC)."]}